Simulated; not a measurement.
{"formula": "Ti3PdC", "space_group": "C2/m", "property": "orbital make-up of the electronic states", "method": {"name": "r²SCAN, with Löwdin's projections of the states", "program": "our DFT code", "known_error": "In our tests on 61 crystals, our DFT code and VASP agreed within 0.05 eV on a centre and 1 point on a share nine times in ten, but another choice of orbitals often changes a share by 10 to 60% of itself, and typically moves a centre by 0.1 eV, or by 0.3 for an early metal's d and 0.7 for a metal's p."}, "notes": ["Our DFT code projects the states on free atoms' orbitals, made orthogonal by Löwdin's method, and our own script averages over energy, so counts and shares are approximate.", "A shell's centre is the mean energy of the middle 80% of its filled states, over all its element's atoms, and its marks are the means around their 10% and 90% points. Its count includes its share of the bonds, so a formally empty shell has one too.", "Energies are from the Fermi level, and states are counted down to −12 eV, or −17 for Ti 3d and C 2p. A shell may have gaps between its marks, so its centre is a mean and needn't be a level. Weight in a distant band can pull a mark far out, and the centre too.", "Densities of states are of both spins, and are converged to about 5%, except beside narrow peaks and in dips. Those at the Fermi level are averaged over about 0.1 eV, so beside a steep edge they take in its tail.", "The rest of the states lies in shells that aren't named, such as most elements' outer s, or in no orbital, as between the atoms. Most metals' empty p shells aren't projected on, so their neighbours' counts and shares take in part of that weight."], "caution": "The crystal's structure or ground state is in some doubt; see the notes after the results.", "structure": {"cell": {"a": 9.767, "b": 4.248, "c": 7.451, "beta": 114.28}, "sites": [["Ti", "4i", 0.1096, 0, 0.1967], ["Ti", "4i", 0.1402, 0, 0.6585], ["Ti", "4i", 0.3615, 0, 0.0716], ["Pd", "4i", 0.3724, 0, 0.5544], ["C", "4i", 0.1216, 0, 0.9245]], "relaxed_in": "r²SCAN", "starting_structure": "a calculated one from the Alexandria database"}, "values": {"filled_shells": {"Ti 3d": {"electrons_per_atom": 2.8, "centre_eV": -1.99, "lower_mark_eV": -5.3, "upper_mark_eV": -0.3}, "Pd 4d": {"electrons_per_atom": 9.2, "centre_eV": -3.82, "lower_mark_eV": -4.7, "upper_mark_eV": -2.6}, "C 2p": {"electrons_per_atom": 3.4, "centre_eV": -3.59, "lower_mark_eV": -5.1, "upper_mark_eV": -2.2}}, "states_at_the_fermi_level_per_eV_per_atom": 0.75, "mean_states_per_eV_per_atom_in_ranges_from_the_fermi_level": {"−1.5 to 0 eV": 0.76, "−0.3 to 0 eV": 0.86, "0 to 0.3 eV": 0.76, "0 to 1.5 eV": 0.9}, "shares_at_the_fermi_level_percent": {"Ti 3d": 79, "Pd 4d": 8, "C 2p": 2, "the rest": 11}, "states_at_the_fermi_level_per_eV_per_atom_of_its_element": {"Ti 3d": 1.0, "Pd 4d": 0.31, "C 2p": 0.074}}, "ground_state": {"method": "r²SCAN", "program": "our DFT code", "energy_above_hull_meV_per_atom": 58, "magnetic_order": "ferromagnetic", "kind_of_order_is_decided_in_this_method": false}, "notes_on_the_results": {"notes": ["Within 1.5 eV of the Fermi level the density of states, per eV and atom and averaged over about 0.1 eV, is highest (1.17) at +1.25 eV. Within 1.5 eV of the Fermi level it is lowest (0.41) at the lower end of that range.", "The remaining notes are on the crystal's structure and ground state.", "The magnetic order is undecided, since the lowest states are too close to rank with confidence. DFT often gives a metal weak moments that the real one lacks, so this one's may not be real."]}, "run_times": {"this_property": ["Our DFT code, r²SCAN single point with density of states (10 atoms, 10×10×10 k-mesh, 18×18×18 k-mesh for the density of states, spin-polarised): 6.4 min on 16 vCPUs (Intel Xeon)."]}}